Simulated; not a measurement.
{"formula": "CuGaO2", "space_group": "R-3m", "property": "the electronic and static permittivities, Born charges and optical vibrations at Γ", "method": {"name": "the dielectric response, starting from the crystal as relaxed in revPBE+D3", "program": "our DFT code", "run_in": "revPBE+D3", "as_run": ["Our DFT code calculated the response to a field and the vibrations at Γ by perturbation theory in revPBE+D3, for the relaxed crystal. The k-mesh may be coarse for the vibrations. It wasn't refined further, since a small error in their forces would change the static permittivity by under 4%."], "by_quantity": ["birefringence: revPBE+D3, of the electrons alone, at long wavelengths; in size", "refractive index: revPBE+D3, of the electrons alone, at long wavelengths"], "in_general": "Perturbation theory gives the electronic permittivity and, except in most magnets, the Born charges. Where it can't take the ground state's functional, another stands in. Harmonic vibrations give the ions' part. Against measurements, r²SCAN's electronic permittivity was typically 5% off (HSE06's 2%), at worst 31% high or 66% low, and the top frequency 3%. Across 120 crystals, r²SCAN's static permittivity was typically 4% off below 20, and 21% above. Our DFT code gives the electrons' response and force constants. A repeat uses VASP. Our own scripts take slopes where runs give only forces or Berry phases, impose symmetry and sum rules, find the modes, and apply Gonze and Lee's formulas."}, "notes": ["Our DFT code calculated the response to a field and the vibrations at Γ by perturbation theory in revPBE+D3, for the relaxed crystal. The k-mesh may be coarse for the vibrations. It wasn't refined further, since a small error in their forces would change the static permittivity by under 4%."], "values": {"electronic_permittivity": 5.91, "static_permittivity": 10.4, "refractive_index": 2.431, "birefringence": 0.283, "lowest_optical_vibration_at_Γ_in_cm⁻¹": 125, "highest_vibration_at_Γ_without_the_longitudinal_shift_in_cm⁻¹": 699, "highest_vibration_at_Γ_with_the_longitudinal_shift_in_cm⁻¹": 731}, "structure": {"cell": {"a": 2.976, "c": 17.319}, "sites": [["Cu", "3a", 0, 0, 0], ["Ga", "3b", 0, 0, 0.5], ["O", "6c", 0, 0, 0.1075]], "relaxed_in": "revPBE+D3", "starting_structure": "a calculated one from the Materials Project"}, "notes_on_the_results": {"notes": ["Electronic permittivity ε∞, with the ions held: 6.36 in the plane of a and b and 5.01 along c, with a mean of 5.91. Well below the gap and above the vibrations, the mean gives a refractive index of 2.431, and the birefringence is 0.283, with the lower index for a field along c.", "Born charges in e, as means over directions: Cu +1.00 (principal values +0.69, +0.69 and +1.63), Ga +3.21 (principal values +2.77, +3.43 and +3.43), O −2.11.", "Static permittivity, with the ions free and the cell held: 11.9 in the plane of a and b and 7.48 along c, with a mean of 10.4. Of the 4.49 that the ions add to the mean, 3.67 comes from the vibration at 378 cm⁻¹ (kinetic energy 75% O and 24% Ga) and 0.73 from that at 609 cm⁻¹ (80% O and 14% Cu). The polar vibrations' mean frequency, weighted by what each adds and taken over inverse squares, is 399 cm⁻¹.", "Optical vibrations at Γ, without the longitudinal shift, in cm⁻¹: 125* (×2), 342*, 357 (×2), 378* (×2), 609*, 699. Those marked * are infrared-active. The lowest one's kinetic energy is 60% Cu and 34% Ga, and the highest one's 100% O. With the field that a long polar wave brings, the highest frequency in any direction is 731 cm⁻¹, and that vibration's kinetic energy is 81% O and 11% Cu."]}, "run_times": {"this_calculation": ["Our DFT code, revPBE+D3 DFPT Γ-point phonons, permittivity and Born charges with their ground state (4 atoms, 432 k-points, 432-point k-mesh for the density and further k-points of its own for the field's response): 13 s on 4 vCPUs (AMD EPYC)."]}}